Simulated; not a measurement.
{"formula": "La4C2Cl5", "space_group": "Immm", "property": "plasma frequency and Fermi velocity", "method": {"name": "r²SCAN+rVV10", "program": "The DFT code and BoltzTraP2 26.3.1", "known_error": "In our tests on 28 metals, its plasma frequencies missed the measured ones by 13% in the median and were mostly too high, most of all in the magnets Fe and FeSn, at 1.7 and 2.6 times the measured."}, "notes": ["BoltzTraP2 interpolated the bands from 359 irreducible k-points. The sums over the Fermi surface are at 300 K, without spin–orbit coupling. The plasma frequency is Drude's, unscreened. All electrons are taken to have one mean free path λ, which isn't calculated. Correlations that make electrons heavier are left out."], "caution": "Some of these results are doubtful; see the notes after them.", "structure": {"cell": {"a": 3.931, "b": 7.931, "c": 17.285}, "sites": [["La", "4g", 0, 0.286, 0], ["La", "4i", 0, 0, 0.3255], ["C", "4i", 0, 0, 0.4588], ["Cl", "2b", 0, 0.5, 0.5], ["Cl", "8l", 0, 0.2226, 0.1681]], "relaxed_in": "r²SCAN+rVV10", "starting_structure": "a calculated one from the Materials Project"}, "values": {"plasma_frequency_eV": 1.84, "rms_fermi_velocity_1e5_m_per_s": 4.0, "resistivity_times_mean_free_path_1e-16_ohm_m2": 64.5, "lowest_plasma_frequency_eV": 0.17, "highest_plasma_frequency_eV": 3.03, "resistivity_times_mean_free_path_along_best_axis_1e-16_ohm_m2": 24.1, "resistivity_times_mean_free_path_along_worst_axis_1e-16_ohm_m2": null}, "ground_state": {"method": "r²SCAN+rVV10", "program": "dft", "energy_above_hull_meV_per_atom": 0, "magnetic_order": "none"}, "notes_on_the_results": {"notes": ["The plasma frequency is 3.03 eV along a, 0.97 along b and 0.17 along c, with a root mean square of 1.84. On their own k-mesh, these sums have 0.20 states per eV and atom at the Fermi level.", "The resistivity times λ is 24.1 × 10⁻¹⁶ Ω m² along a, 210 along b and 4400 along c, with a harmonic mean of 64.5. A product of over 999 isn't given as a value, since it is only rough, and the k-mesh's noise can make it far too low.", "A plasma frequency under 0.2 eV may be mostly the k-mesh's noise.", "The remaining notes are on the crystal's structure and ground state.", "Learned potentials relaxed some other structures of this formula and put them higher, and DFT didn't calculate them, so one may still be lower."]}, "run_times": {"this_property": ["r²SCAN+rVV10 single point with band energies, 5 runs (11 atoms, 200 k-points): from 7 s (bands at 60 k-points) to 17 s (bands at 320 k-points) on 16 vCPUs (AMD EPYC), summing to 64 s.", "BoltzTraP2, band interpolation and Boltzmann transport, 3 runs (11 atoms, 4 bands): from 2 s (141 irreducible k-points) to 3 s (359 irreducible k-points) on 4 vCPUs (AMD EPYC), summing to 8 s.", "Together these used 18 vCPU-minutes."]}}